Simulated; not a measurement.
{"formula": "TaNi4Al5", "space_group": "P4/mmm", "property": "plasma frequency and Fermi velocity", "method": {"name": "r²SCAN", "program": "The DFT code and BoltzTraP2 26.3.1", "known_error": "In our tests on 28 metals, its plasma frequencies missed the measured ones by 13% in the median and were mostly too high, most of all in the magnets Fe and FeSn, at 1.7 and 2.6 times the measured."}, "notes": ["BoltzTraP2 interpolated the bands from 1020 irreducible k-points. The sums over the Fermi surface are at 300 K, without spin–orbit coupling. The plasma frequency is Drude's, unscreened. All electrons are taken to have one mean free path λ, which isn't calculated. Correlations that make electrons heavier are left out."], "values": {"plasma_frequency_eV": 4.73, "rms_fermi_velocity_1e5_m_per_s": 5.47, "resistivity_times_mean_free_path_1e-16_ohm_m2": 12.6, "lowest_plasma_frequency_eV": 3.72, "highest_plasma_frequency_eV": 5.16, "resistivity_times_mean_free_path_along_best_axis_1e-16_ohm_m2": 10.7, "resistivity_times_mean_free_path_along_worst_axis_1e-16_ohm_m2": 19.8}, "structure": {"cell": {"a": 2.859, "c": 15.495}, "sites": [["Ta", "1a", 0, 0, 0], ["Ni", "2g", 0, 0, 0.2218], ["Ni", "2g", 0, 0, 0.4077], ["Al", "1d", 0.5, 0.5, 0.5], ["Al", "2h", 0.5, 0.5, 0.1305], ["Al", "2h", 0.5, 0.5, 0.3146]], "relaxed_in": "r²SCAN", "starting_structure": "a calculated one from the Alexandria database"}, "ground_state": {"method": "r²SCAN", "program": "dft", "energy_above_hull_meV_per_atom": 28, "magnetic_order": "none"}, "notes_on_the_results": {"notes": ["The plasma frequency is 5.16 eV in the ab plane and 3.72 along c, with a root mean square of 4.73. On their own k-mesh, these sums have 0.36 states per eV and atom at the Fermi level.", "The resistivity times λ is 10.7 × 10⁻¹⁶ Ω m² in the ab plane and 19.8 along c, with a harmonic mean of 12.6."]}, "run_times": {"this_property": ["r²SCAN single point with band energies (10 atoms, 392 k-points, bands at 77 k-points): 18 s on 4 vCPUs (AMD EPYC).", "r²SCAN single point with band energies, 6 runs (10 atoms, 392 k-points): from 10 s (bands at 162 k-points) to 21 s (bands at 1,020 k-points) on 16 vCPUs (AMD EPYC), summing to 76 s.", "BoltzTraP2, band interpolation and Boltzmann transport, 4 runs (10 atoms, 5 bands): from 7 s (77 irreducible k-points) to 13 s (1,020 irreducible k-points) on 4 vCPUs (AMD EPYC), summing to 37 s.", "Together these used 24 vCPU-minutes."]}}